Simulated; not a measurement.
{"formula": "ZrSe2S", "space_group": "P2_1/m", "property": "effective masses", "method": {"name": "r²SCAN+rVV10 without spin–orbit coupling or phonons, as the bare bands' conductivity masses, averaged over each edge's carriers at 300 K", "program": "The DFT code and BoltzTraP2 26.3.1", "known_error": "In our tests against HSE06 with spin–orbit coupling, r²SCAN's mean masses were 8% off for the electrons of 12 semiconductors and 13% off for the holes of nine, which were mostly too light."}, "notes": ["The layers lie in the ab plane.", "A carrier's mass is the harmonic mean over directions.", "The distance to the next band is the least at one k-point, among the states within 0.1 eV of the edge.", "Coordinates of k are in the reciprocal axes of the conventional cell."], "caution": "Some of these results are doubtful; see the notes after them.", "structure": {"cell": {"a": 5.341, "b": 3.728, "c": 9.595, "beta": 100.37}, "sites": [["Zr", "2e", 0.2014, 0.25, 0.342], ["Se", "2e", 0.0626, 0.25, 0.8388], ["Se", "2e", 0.7344, 0.25, 0.4454], ["S", "2e", 0.6404, 0.25, 0.8118]], "relaxed_in": "r²SCAN+rVV10", "starting_structure": "a calculated one from the Open Quantum Materials Database"}, "values": {"electron_mass_mₑ": 0.55, "electron_masses_by_direction_mₑ": {"at 3° from a": 0.24, "along b": 1.3, "at 3° from the normal to the ab plane": 1.8}, "electron_mass_within_layers_mₑ": 0.41, "electron_density_of_states_mass_mₑ": 1.0, "effective_density_of_conduction_states_at_300_K_per_cm3": 2.7e+19, "conduction_bottom_at": "zone-boundary point k = (0.5, 0, −0.5)", "distance_to_the_next_conduction_band_eV": 0.2, "hole_mass_mₑ": 0.52, "hole_masses_by_direction_mₑ": {"along b": 0.2, "at 22° from [10−1]": 2.3, "at 10° from [101]": 4.4}, "hole_mass_within_layers_mₑ": 0.37, "hole_density_of_states_mass_mₑ": 1.2, "effective_density_of_valence_states_at_300_K_per_cm3": 3.5e+19, "valence_top_at": "Γ", "distance_to_the_next_valence_band_eV": 0.17}, "ground_state": {"method": "r²SCAN+rVV10", "program": "dft", "energy_above_hull_meV_per_atom": 45, "magnetic_order": "none"}, "notes_on_the_results": {"notes": ["HSE06 puts the conduction bottom at zone-boundary point k = (0, 0, 0.5), so the electrons' masses may differ from these.", "The remaining notes are on the crystal's structure and ground state.", "The crystal lies 45 meV per atom above another structure of this formula, one from OQMD in space group P2_1/m too but with its atoms arranged differently.", "At its size, the gap in r²SCAN+rVV10 is typically 20 to 40% too narrow, by our tests, and can be under half the real one."]}, "run_times": {"this_property": ["r²SCAN+rVV10 single point with band energies, 5 runs (8 atoms, 126 k-points): from 7 s (bands at 90 k-points) to 16 s (bands at 320 k-points) on 16 vCPUs (AMD EPYC), summing to 50 s.", "BoltzTraP2, band interpolation and Boltzmann transport (8 atoms, 4 bands, 588 irreducible k-points): 5 s on 4 vCPUs (AMD EPYC).", "Together these used 14 vCPU-minutes."]}}